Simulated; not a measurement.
{"formula": "AgGaSn2", "space_group": "P4/mmm", "property": "relaxed structure and formation energy", "method": {"name": "r²SCAN", "program": "dft", "known_error": "On alloys and other crystals with few anions or none in our tests, it missed measured formation enthalpies by 0.05 eV per atom and volumes by 1.5% on average. Its competing phases and elements may have used any of our builds. Put on one zero, their energies agreed within 0.13 meV per atom in nine of ten, but about one magnetic run in fifty ended in another state."}, "notes": ["A learned potential took the relaxation's first steps, and DFT finished it. No distortion of lower symmetry was looked for, except any that an order of spins or orbitals brings, so the crystal may be unstable against one.", "The values with spin–orbit coupling rest on a further run, with no atom moved. All the others leave it out.", "The hull is built from a list of measured and predicted phases of these elements, in the same method. Most of those were relaxed by a learned potential and then loosely by DFT, which in a few left the potential's cell as it was.", "In our tests the cohesive energies of 22 transition metals missed by 0.4 eV per atom on average, and a compound carries its elements' errors in proportion.", "The states at the Fermi level are averaged over about 0.1 eV.", "The formation energy is relative to fcc Ag, α-Ga and grey Sn.", "Our list of phases has no other structure of this formula, so none was compared.", "r²SCAN puts grey tin, the reference for Sn, about 0.1 eV per atom too far below white tin, the metal (against the real difference in Mehl et al., arXiv:2010.07168). So a metal's formation energy can be about 0.1 eV too high for each Sn atom, as our fit to measured intermetallics also finds, with a wide scatter. That changes its energy above the hull only where elemental Sn is a competing phase."], "values": {"formation_energy_eV_per_atom": 0.185, "energy_above_hull_meV_per_atom": 190, "cohesive_energy_eV_per_atom": 2.87, "band_gap_eV": 0.0, "states_at_fermi_level_per_eV_per_atom": 0.36, "unenhanced_sommerfeld_coefficient_mJ_per_K2_per_mol_of_atoms": 0.84, "density_g_per_cm3": 7.72, "volume_Å3_per_atom": 22.32, "magnetic_order": "none", "formation_energy_with_spin_orbit_eV_per_atom": 0.189, "band_gap_with_spin_orbit_eV": 0.0, "states_at_fermi_level_with_spin_orbit_per_eV_per_atom": 0.36, "dimensions_of_bonding": 3, "is_polar": false, "nearest_neighbours_Å": {"Ag–Sn": 3.07, "Ga–Sn": 3.16}, "neighbours": {"Ag": "8 Sn at 3.07 Å and 4 Ag at 3.26 Å [cuboctahedron]", "Ga": "8 Sn at 3.16 Å and 4 Ga at 3.26 Å [cuboctahedron]", "Sn": "4 Ag at 3.07 Å, 4 Ga at 3.16 Å and 4 Sn at 3.26 Å [cuboctahedron]"}, "lowest_mixture_of_other_formulas": [{"formula": "Sn", "share_of_atoms": 0.5}, {"formula": "Ag3Ga", "space_group": "R3", "share_of_atoms": 0.333, "formation_energy_eV_per_atom": -0.014, "structure_is_by_analogy": true}, {"formula": "Ga", "share_of_atoms": 0.167}], "energy_above_that_mixture_meV_per_atom": 190}, "structure": {"cell": {"a": 3.26, "c": 8.4}, "sites": [["Ag", "1a", 0, 0, 0], ["Ga", "1b", 0, 0, 0.5], ["Sn", "2h", 0.5, 0.5, 0.2419]], "relaxed_in": "r²SCAN", "before_relaxation": {"source": "a calculated one from the Alexandria database", "space_group": "P4/mmm", "cell": {"a": 3.312, "c": 8.386}, "sites": [["Ag", "1a", 0, 0, 0], ["Ga", "1b", 0, 0, 0.5], ["Sn", "2h", 0.5, 0.5, 0.2391]]}}, "notes_on_the_results": {"notes": ["No moments survive from a start with parallel spins."]}, "run_times": {"relaxation_and_ground_state": ["The learned potential PET-MAD, first guess at the structure, which DFT may not use (4 atoms): 11 s on 4 vCPUs (Intel Xeon).", "r²SCAN single point, 3 runs (4 atoms): from 5 s (384 k-points, light settings) to 9 s (384 k-points, spin-polarised, light settings) on 4 vCPUs (AMD EPYC), summing to 21 s.", "r²SCAN relaxation (4 atoms, 384 k-points, 6 steps): 13 s on 4 vCPUs (AMD EPYC).", "r²SCAN relaxation (4 atoms, 2,400 k-points, 6 steps): 10 s on 16 vCPUs (AMD EPYC).", "r²SCAN single point with band energies (4 atoms, 486 k-points, bands at 234 k-points): 13 s on 4 vCPUs (AMD EPYC).", "r²SCAN single point with density of states (4 atoms, 1,600 k-points): 17 s on 4 vCPUs (AMD EPYC).", "r²SCAN+SOC single point with density of states (4 atoms, 1,600 k-points): 14 s on 16 vCPUs (AMD EPYC).", "Together these used 11 vCPU-minutes."]}}